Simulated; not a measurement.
{"title": "Hydrogen abstraction by a radical, on α-cristobalite SiO₂(101) with 4.9 single silanols per nm²: first Hf(NEtMe)₄ binds at O–H and loses NEtMe as HNEtMe; and in this step the radical H takes a hydrogen from the grafted group's NEtMe", "sort": "hydrogen abstraction by a radical", "process": "Steps of this sort occur in a plasma's half-cycle of atomic layer deposition. These molecules and this surface are one of many combinations that were calculated for comparison, and need not be a working process.", "equation": "O–Hf(NEtMe)₃* + H → O–Hf(NEtMe)₂(NMeCHMe)* + H₂", "notation": "A star marks what is bound to the surface. The atoms before a grafted atom count the surface's hydrogens that its ligands have taken, and it may be bonded to more. NEtMe is ethylmethylamido.", "surface": "α-cristobalite SiO₂(101) with 4.9 single silanols per nm², carrying the product of O–H* + Hf(NEtMe)₄ → O–Hf(NEtMe)₃* + HNEtMe. Its Hf atom is bonded to one O and one OH of the face's own", "molecules": ["Hf(NEtMe)₄, tetrakis(ethylmethylamido)hafnium (TEMAH)", "H, hydrogen atom"], "series": [{"series": "on α-cristobalite SiO₂(101) with 4.9 single silanols per nm²: first M(NEtMe)₄ binds at O–H and loses NEtMe as HNEtMe; and in this step the radical H takes a hydrogen from the grafted group's NEtMe", "what_changes": "the central atom M", "here": "Hf"}, {"series": "on α-cristobalite SiO₂(101) with 4.9 single silanols per nm²: first HfL₄ binds at O–H and loses L as HL; and in this step the radical H takes a hydrogen from the grafted group's L", "what_changes": "the ligand L", "here": "NEtMe"}, {"series": "on α-cristobalite SiO₂(101) with 4.9 single silanols per nm²: first Hf(NEtMe)₄ binds at O–H and loses NEtMe as HNEtMe; and in this step the radical R takes a hydrogen from the grafted group's NEtMe", "what_changes": "the radical R", "here": "H"}], "method": {"slab": "The slab was cut from the bulk crystal, with two sheets of tetrahedra. Its lowest layers are held at the bulk's places, and their cut bonds are capped with H. Its top was annealed with the learned potential PET-MAD-S 1.6, and r²SCAN+rVV10 then chose among several forms. The cell has r²SCAN+rVV10's own lattice constants. For this record DFT relaxed all but the 40 held atoms of the slab's 148 (HfSi₃₂C₉H₃₉N₃O₆₄), in a periodic cell of 12.86 by 12.86 Å at 99° (1.63 nm²) that is 27.5 Å high.", "dft": "Plane-wave PAW DFT in our DFT code, with a cutoff of 540 eV (around which the plane waves fade out), the Γ point alone, Gaussian smearing of 0.01 eV and a dipole correction. Each gas is one molecule in a box, at the same cutoff. Structures were converged on r²SCAN+rVV10's own forces, to 0.03 eV/Å unless a doubt says otherwise, by our optimiser, in which a learned potential only chooses the next point. Each energy is then a single point with a search for lower electronic states, magnetic ones included. The values in HSE06-D3(BJ), rev-vdW-DF2, RPBE and ωB97M-V are such single points on r²SCAN+rVV10's structures, and not those methods' own minima or saddles. RPBE has no dispersion term, so can put a state that dispersion binds, as it does a large adsorbed molecule, far too high. The values on a finer k-mesh are single points on the same structures. VASP 6.6.1 repeated r²SCAN+rVV10's single points, with its own PAW datasets and a cutoff of 600 eV.", "search": "The radical was set down by rule at the 2 most open sites, and the path was sought in DFT from there, with no wider search. Another path, or another reaction altogether, may exist.", "zero_point_terms": "They are harmonic, from the vibrations of 9 atoms at and around the reacting bonds, with all the others held. Each is for r²SCAN+rVV10's own states, and needn't suit a method whose value is between others.", "warnings": "The optimiser's points go through the program's interface for dynamics, which can warn of a trajectory's energy whenever the search jumps to an unrelated structure. A real change of electronic state at a given structure shows against its single point, and is then listed as a doubt."}, "known_errors": ["This sort of step hasn't been checked against measurements. Where 17 of our saddles' energies from the gas were set against experiments, mostly for small molecules on silicon and metals, r²SCAN+rVV10 was off by 0.38 eV on average (70% of their mean size), and too low in 16. On the same structures the error was 0.30 eV (55%) in rev-vdW-DF2, 0.28 eV (51%) in RPBE.", "On our structures, mostly of non-metals, VASP's single points repeated 133 of r²SCAN+rVV10's barriers to 0.008 eV on average (1% of their mean size), and 159 reaction energies to 0.012 eV (1%). A finer k-mesh moved such values by under 0.01 eV on average (under 1%), and by 0.17 eV at most.", "Energies are electronic ones, extrapolated to no smearing, with no zero-point, thermal or entropy terms and no spin–orbit coupling. They hold for this slab and coverage, and the slab's size wasn't varied for this case."], "reacting_bonds": {"site_and_mechanism": "from a CH₂ bonded to one C and one N", "bonds_to_form": ["H149–H120"], "bonds_to_break": ["C114–H120"]}, "outcome": "No barrier was found along this path. DFT followed it downhill to the reacted state. It starts 0.10 eV below the reactants apart, with the gas's nearest atom 1.4 Å from one of the surface's. That took a rough scan of the bonds' lengths out of a shallow minimum, which rose by no more than 0.01 eV. The path's largest rise is from the path's end to the products apart.", "values": [{"quantity": "barrier from the path's start to its end", "definition": "No saddle was found, in r²SCAN+rVV10. The other methods didn't test that.", "eV": {"r²SCAN+rVV10": 0.0}}, {"quantity": "largest rise", "definition": "Each method's own largest rise from one state to a later one, between the reactants and the products, among the states that it calculated. In r²SCAN+rVV10 it's from the path's end to the products apart.", "eV": {"r²SCAN+rVV10": 0.05, "HSE06-D3(BJ)": 0.07, "rev-vdW-DF2": 0.05, "RPBE": 0.0, "ωB97M-V": 0.17, "r²SCAN+rVV10 on a finer k-mesh": 0.05, "r²SCAN+rVV10 in VASP": 0.05}, "agreement": "The slab's 4 methods with dispersion span 0.12 eV.", "zero_point_term_to_add_eV": {"r²SCAN+rVV10": -0.07}}, {"quantity": "adsorption energy", "definition": "The energy of the path's start less that of the reactants apart. It's negative where the gas binds, before it reacts. That state is only where the aimed path led, and no other place was searched.", "eV": {"r²SCAN+rVV10": -0.1, "HSE06-D3(BJ)": 0.03, "rev-vdW-DF2": -0.15, "RPBE": 0.0, "ωB97M-V": 0.17, "r²SCAN+rVV10 on a finer k-mesh": -0.1, "r²SCAN+rVV10 in VASP": -0.1}, "agreement": "The slab's 4 methods with dispersion disagree on the sign, and span 0.32 eV.", "zero_point_term_to_add_eV": {"r²SCAN+rVV10": 0.01}}, {"quantity": "reaction energy", "definition": "The energy of the products apart less that of the reactants apart. It's negative where the step releases energy. The surface after was relaxed from this path's end, and may not be in its lowest form.", "eV": {"r²SCAN+rVV10": -0.62, "HSE06-D3(BJ)": -0.46, "rev-vdW-DF2": -0.71, "RPBE": -0.75, "ωB97M-V": -0.45, "r²SCAN+rVV10 on a finer k-mesh": -0.62, "r²SCAN+rVV10 in VASP": -0.62}, "agreement": "The slab's 4 methods with dispersion agree on the sign, and span 0.26 eV, or 42% of r²SCAN+rVV10's value. RPBE, without dispersion, has the same sign as r²SCAN+rVV10.", "zero_point_term_to_add_eV": {"r²SCAN+rVV10": -0.1}}, {"quantity": "reaction energy to the lowest product found", "definition": "The same equation's energy, to the lowest product of a separate search over sites and conformers, which a learned potential proposed and DFT relaxed. No path to that product was calculated. This case's series take this value. Its route or site, before it relaxed: from a CH₂ bonded to one C and one N. In it C138 is bonded to H144, N139 and C137.", "eV": {"r²SCAN+rVV10": -0.75, "HSE06-D3(BJ)": -0.57, "rev-vdW-DF2": -0.87, "RPBE": -0.86, "ωB97M-V": -0.54, "r²SCAN+rVV10 on a finer k-mesh": -0.75, "r²SCAN+rVV10 in VASP": -0.75}, "agreement": "The slab's 4 methods with dispersion agree on the sign, and span 0.33 eV, or 44% of r²SCAN+rVV10's value. RPBE, without dispersion, has the same sign as r²SCAN+rVV10."}, {"quantity": "reaction energy before anything leaves", "definition": "The energy of the path's end less that of the reactants apart.", "eV": {"r²SCAN+rVV10": -0.67, "HSE06-D3(BJ)": -0.52, "rev-vdW-DF2": -0.76, "RPBE": -0.73, "ωB97M-V": -0.51, "r²SCAN+rVV10 on a finer k-mesh": -0.67, "r²SCAN+rVV10 in VASP": -0.67}, "agreement": "The slab's 4 methods with dispersion agree on the sign, and span 0.25 eV, or 37% of r²SCAN+rVV10's value. RPBE, without dispersion, has the same sign as r²SCAN+rVV10.", "zero_point_term_to_add_eV": {"r²SCAN+rVV10": -0.03}}, {"quantity": "desorption energy of what leaves", "definition": "The energy of the products apart less that of the path's end. It includes the surface's relaxation afterwards, and no barrier to it was searched for.", "eV": {"r²SCAN+rVV10": 0.05, "HSE06-D3(BJ)": 0.07, "rev-vdW-DF2": 0.05, "RPBE": -0.02, "ωB97M-V": 0.05, "r²SCAN+rVV10 on a finer k-mesh": 0.05, "r²SCAN+rVV10 in VASP": 0.05}, "agreement": "The slab's 4 methods with dispersion agree on the sign, and span 0.02 eV.", "zero_point_term_to_add_eV": {"r²SCAN+rVV10": -0.07}}], "states": {"about": "All of these are r²SCAN+rVV10's, unless a key names another method. An atom's number is its place in the cell, and a bonded neighbour is any atom within about 1.3 times the sum of the covalent radii, which at a saddle can be a mere contact. Energies count from the surface before the step, with any arriving gas far away. Stiff vibrations are the harmonic ones above 1300 cm⁻¹, of the atoms around the reacting bonds alone. Atoms' moments are Hirshfeld's. A slab's gap and edges are those of the whole thin slab at its k-points, surface states and underside included, so they aren't the material's own. Where a molecule has no bound empty level, its LUMO is a state of its box. The dipole is the whole cell's, and is positive where its positive end is on top.", "in_order": [{"state": "the surface before the step", "is": "a minimum", "lengths_Å": {"C114–H120": 1.1}, "bonded_neighbours_Å": {"C114": "H121 1.10, H120 1.10, N115 1.48, C113 1.52", "H120": "C114 1.10"}, "bader_charges_e": {"C114": 0.37, "H120": -0.02}, "gap_eV": {"r²SCAN+rVV10": 3.57, "HSE06-D3(BJ)": 4.36}, "band_edges_from_the_vacuum_eV": {"r²SCAN+rVV10": {"highest_filled": -4.76, "lowest_empty": -1.2}, "HSE06-D3(BJ)": {"highest_filled": -5.38, "lowest_empty": -1.02}}, "dipole_e_Å": 0.29}, {"state": "the arriving gas", "is": "an atom of H", "bonded_neighbours_Å": {"H149": "none"}, "bader_charges_e": {"H149": 0.0}, "moments_muB": {"molecule": 1.0, "H149": 1.0}}, {"state": "the path's start", "is": "a minimum", "energy_eV": -0.1, "lengths_Å": {"H149–H120": 1.41, "C114–H120": 1.14}, "bonded_neighbours_Å": {"C114": "H121 1.09, H120 1.14, N115 1.46, C113 1.52", "H120": "C114 1.14", "H149": "none"}, "bader_charges_e": {"C114": 0.34, "H120": 0.02, "H149": -0.08}, "moments_muB": {"cell": 1.0, "H149": 0.69, "C114": 0.12}, "gap_eV": {"r²SCAN+rVV10": 2.23, "HSE06-D3(BJ)": 3.11}, "dipole_e_Å": 0.16}, {"state": "the path's end", "is": "a minimum", "energy_eV": -0.67, "lengths_Å": {"H149–H120": 0.75, "C114–H120": 2.67}, "bonded_neighbours_Å": {"C114": "H121 1.08, N115 1.41, C113 1.49", "H120": "H149 0.75", "H149": "H120 0.75"}, "bader_charges_e": {"C114": 0.33, "H120": 0.01, "H149": -0.03}, "moments_muB": {"cell": 1.0, "C114": 0.54, "N115": 0.13}, "gap_eV": {"r²SCAN+rVV10": 1.86, "HSE06-D3(BJ)": 2.52}, "dipole_e_Å": 0.13}, {"state": "the surface after the step", "is": "a minimum", "stiff_vibrations_per_cm": [1375, 1404, 1468, 1485, 2911, 3029, 3102, 3192], "bonded_neighbours_Å": {"C114": "H121 1.08, N115 1.41, C113 1.49"}, "bader_charges_e": {"C114": 0.32}, "moments_muB": {"cell": 1.0, "C114": 0.56, "N115": 0.13}, "gap_eV": {"r²SCAN+rVV10": 1.85, "HSE06-D3(BJ)": 2.49}, "band_edges_from_the_vacuum_eV": {"r²SCAN+rVV10": {"highest_filled": -3.21, "lowest_empty": -1.36}, "HSE06-D3(BJ)": {"highest_filled": -3.67, "lowest_empty": -1.18}}, "dipole_e_Å": 0.16}, {"state": "the leaving gas", "is": "a molecule of H₂", "lengths_Å": {"H149–H120": 0.74}, "stiff_vibrations_per_cm": [4430], "bonded_neighbours_Å": {"H120": "H149 0.74", "H149": "H120 0.74"}, "bader_charges_e": {"H120": 0.0, "H149": 0.0}, "homo_lumo_gap_eV": {"r²SCAN+rVV10": 10.91, "HSE06-D3(BJ)": 11.49}}]}, "structures": {"about": "Positions in Å of the reacting groups and the atoms that hold them, with the vacuum along +z. The slab is periodic in its plane, so two bonded atoms may be printed a cell apart. The minima and saddles are r²SCAN+rVV10's.", "the path's start": "C113 1.89 15.67 17.31; C114 2.50 14.27 17.24; N115 2.82 13.79 15.90; H120 3.46 14.28 17.86; H121 1.83 13.56 17.73; H149 4.67 14.29 18.57", "the path's end": "C113 2.30 15.78 17.41; C114 2.20 14.32 17.09; N115 2.82 13.74 15.97; H120 4.05 13.92 18.97; H121 1.35 13.77 17.47; H149 4.63 13.92 19.45"}, "run_times": ["search for the lowest product with the learned potential PET-MAD and D3(BJ), 2 runs (149 to 161 atoms): 587 to 1,077 s each on 16 vCPUs (AMD EPYC).", "first guesses at the step's saddles with the learned potential PET-MAD and D3(BJ) (161 atoms): 890 s on 16 vCPUs (AMD EPYC).", "relaxations with a learned potential, and not DFT (148 atoms): 71 s on one shared H100.", "checks of the proposed structures with the learned potential PET-MAD and D3(BJ) (161 atoms): 67 s on 8 vCPUs (Intel Xeon).", "r²SCAN+rVV10 relaxation in our DFT code, with the learned potential PET-MAD choosing the steps, 11 runs (112 to 148 atoms): 32 to 513 s each on 16 vCPUs (AMD EPYC, Intel Xeon).", "r²SCAN+rVV10 single point in our DFT code, with a search for lower electronic states, 15 runs (112 to 149 atoms): 43 to 393 s each on 16 vCPUs (AMD EPYC, Intel Xeon).", "r²SCAN+rVV10 relaxation of a molecule in our DFT code, with the learned potential PET-MAD choosing the steps (49 atoms): 60 s on 16 vCPUs (AMD EPYC).", "r²SCAN+rVV10 single point of a molecule in our DFT code, with a search for lower electronic states (49 atoms): 68 s on 16 vCPUs (AMD EPYC).", "r²SCAN+rVV10 relaxation of a molecule in our DFT code, with the learned potential PET-MAD choosing the steps, 2 runs (1 to 2 atoms): 22 to 27 s each on 8 vCPUs (AMD EPYC).", "r²SCAN+rVV10 single point of a molecule in our DFT code, with a search for lower electronic states, 4 runs (1 to 2 atoms): 23 to 60 s each on 8 vCPUs (AMD EPYC).", "r²SCAN+rVV10 search for saddles and their ends in our DFT code, with the learned potential PET-MAD choosing the steps (149 atoms): 5,027 s on 16 vCPUs (AMD EPYC).", "rev-vdW-DF2 single point in our DFT code, with a search for lower electronic states, 2 runs (147 to 148 atoms): 75 to 95 s each on 16 vCPUs (AMD EPYC).", "RPBE single point in our DFT code, with a search for lower electronic states, 2 runs (147 to 148 atoms): 64 to 76 s each on 16 vCPUs (AMD EPYC, Intel Xeon).", "HSE06-D3(BJ) single point in our DFT code, with a search for lower electronic states, 2 runs (147 to 148 atoms): 20 to 21 s each on one H200.", "ωB97M-V single point in our DFT code, with a search for lower electronic states, 2 runs (147 to 148 atoms): 35 to 40 s each on one H200.", "rev-vdW-DF2 single point of a molecule in our DFT code, with a search for lower electronic states, 2 runs (1 to 2 atoms): 17 to 18 s each on 8 vCPUs (AMD EPYC).", "RPBE single point of a molecule in our DFT code, with a search for lower electronic states, 2 runs (1 to 2 atoms): 9 to 10 s each on 8 vCPUs (AMD EPYC).", "HSE06-D3(BJ) single point of a molecule in our DFT code, with a search for lower electronic states, 2 runs (1 to 2 atoms): 9 to 18 s each on 8 vCPUs (AMD EPYC).", "ωB97M-V single point of a molecule in our DFT code, with a search for lower electronic states, 2 runs (1 to 2 atoms): 31 to 49 s each on 8 vCPUs (AMD EPYC).", "rev-vdW-DF2 single points on 3 structures in our DFT code, with a search for lower electronic states (149 atoms): 317 s on 16 vCPUs (AMD EPYC).", "RPBE single points on 3 structures in our DFT code, with a search for lower electronic states (149 atoms): 191 s on 16 vCPUs (AMD EPYC).", "HSE06-D3(BJ) single points on 3 structures in our DFT code, with a search for lower electronic states (149 atoms): 46 s on one H200.", "ωB97M-V single points on 3 structures in our DFT code, with a search for lower electronic states (149 atoms): 130 s on one H200.", "r²SCAN+rVV10 single points on 3 structures in our DFT code, with a search for lower electronic states (149 atoms): 1,336 s on 16 vCPUs (AMD EPYC).", "r²SCAN+rVV10 force constants by finite differences in our DFT code, 4 runs (147 to 149 atoms): 524 to 1,394 s each on 16 vCPUs (AMD EPYC).", "r²SCAN+rVV10 force constants by finite differences in our DFT code, 2 runs (1 to 2 atoms): 31 to 34 s each on 8 vCPUs (AMD EPYC)."]}